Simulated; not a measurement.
{"formula": "Fe5Ga2B2", "space_group": "Cmce", "property": "electric field gradients and quadrupole couplings", "method": {"name": "r²SCAN", "program": "dft", "known_error": "In our tests on 74 crystals, none a known magnet or with a U, 83 quadrupole couplings lay typically 10% from the measured ones, but small ones can be far off, and in four salts with nearly degenerate d orbitals Fe's Mössbauer splittings were mostly 1.6 to 3 times too large."}, "notes": ["The gradients are for atoms at rest. Vzz is the tensor's principal value of largest size. A coupling is the size of eQVzz/h, for the isotope's tabulated quadrupole moment Q (Stone, IAEA, INDC(NDS)-0833, 2021). A site's number counts its element's sites in the structure's order.", "The gradients are those of the magnetic state, whose order, uneven filling of the orbitals or slight distortion can give a site a gradient or an asymmetry that the structure's symmetry forbids. Where it makes a site's atoms differ, the largest is given. An NQR line leaves out the hyperfine field of that order, which would split it.", "The remaining notes are on the crystal's structure and ground state.", "r²SCAN puts the magnetic metals Cr, Fe and Co too low in energy beside many of their compounds, so one that has been made can seem unstable, most of all where that element is among its competing phases.", "r²SCAN can give a metal moments that are too large, or that the real one lacks, and can choose the wrong order."], "caution": "Some of these results are doubtful; see the notes after them.", "values": {"sites": {"Fe1": {"Vzz_1e21_V_per_m2": 2.42, "asymmetry": 0.42}, "Fe2": {"Vzz_1e21_V_per_m2": 2.56, "asymmetry": 0.64}, "Ga": {"Vzz_1e21_V_per_m2": 6.09, "asymmetry": 0.49, "Vzz_axis": "at 78° to its shortest bond (to Fe)", "isotope": "69Ga", "quadrupole_coupling_size_MHz": 25.2, "highest_NQR_line_MHz": 13.1}, "B": {"Vzz_1e21_V_per_m2": -0.03}}}, "structure": {"cell": {"a": 12.871, "b": 5.538, "c": 5.473}, "sites": [["Fe", "4a", 0, 0, 0], ["Fe", "16g", 0.1067, 0.173, 0.3228], ["Ga", "8d", 0.2272, 0, 0], ["B", "8f", 0, 0.1168, 0.6145]], "relaxed_in": "r²SCAN", "starting_structure": "a calculated one from the Alexandria database"}, "ground_state": {"method": "r²SCAN", "program": "dft", "energy_above_hull_meV_per_atom": 74, "magnetic_order": "antiferromagnetic"}, "notes_on_the_results": {"notes": ["By Löwdin's projections, Ga's p orbital along the axis of Vzz holds 0.73 electrons, and the two across it 0.89 each on average. These counts move charge from anions to cations, so they compare only between sites with like neighbours, and to about 0.03 electron. In our tests an imbalance of under 0.2 electron followed the gradient poorly.", "At Fe1, Fe2 and B, a coarser mesh of k-points may change the gradient by up to a quarter, or by 0.04 × 10²¹ V/m² where it is small.", "At B the asymmetry comes out as 0.76, and 11B's coupling and highest NQR line as 0.026 and 0.014 MHz. Only Vzz is given as a value, and it shows only that the gradient is near zero, since in a metal so small a one may be mostly the k-mesh's noise."]}, "run_times": {"this_property": ["r²SCAN single point with electric field gradients, 2 runs (36 atoms, spin-polarised): 89 s (128 k-points) and 1.9 min (252 k-points) on 16 vCPUs (AMD EPYC).", "r²SCAN single point (36 atoms, 252 k-points, spin-polarised): 2.9 min on 16 vCPUs (AMD EPYC).", "Together these used 1.7 vCPU-hours."]}}